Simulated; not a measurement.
{"formula": "CaAs2", "space_group": "P2_1/m", "property": "lattice thermal conductivity", "of": {"temperature_K": 600}, "method": {"name": "the phonons' Boltzmann equation with three-phonon, four-phonon and isotope scattering but none by electrons, and wave-like tunnelling between branches, on forces from r²SCAN", "program": "The DFT code, phono3py 4.13 and FourPhonon 1.3, with our own scripts for the force constants", "known_error": "In our tests near 300 K, some in PBEsol, crystals that were too anharmonic for this method or had imaginary modes came out at 0.3 to 4 times the measured value."}, "notes": ["In r²SCAN the crystal has no gap, or one of under 0.1 eV. Heat that electrons carry, which is most of a good metal's, is left out, and so is their scattering of phonons. In our test, InAs, InSb and black phosphorus, whose calculated gaps are under 0.1 eV, came within 13% of their measured conductivities. Cu, TiC and θ-TaN came within 15% of the lattice's part in published calculations that have that scattering, but W was 4 times as high. Al was about 2 to 3.5 times as high as published even without it. TiN, HfN, TaC and NbC, which were checked for their high values, were 4 to 9 times as high as published lattice parts.", "An element's sites are numbered in the order in which the structure lists them.", "The supercells' electrons are smeared by 0.2 eV, which weakens any anomaly that comes from the Fermi surface.", "Wavevectors q are in the reciprocal axes of the conventional cell."], "caution": "Some of these results are doubtful; see the notes after them.", "structure": {"cell": {"a": 4.428, "b": 3.755, "c": 8.433, "beta": 98.64}, "sites": [["Ca", "2e", 0.1166, 0.25, 0.2231], ["As", "2e", 0.4288, 0.25, 0.9008], ["As", "2e", 0.6765, 0.25, 0.4806]], "relaxed_in": "r²SCAN", "starting_structure": "a calculated one from the Alexandria database"}, "values": {"conductivity_W_per_m_K": null}, "ground_state": {"method": "r²SCAN", "program": "dft", "energy_above_hull_meV_per_atom": 19, "magnetic_order": "none"}, "notes_on_the_results": {"notes": ["The conductivity isn't settled, since in displacements as large as thermal motion's at 600 K the cubic forces are 30.5% of the harmonic ones, and we trust force constants of the lattice at rest only up to 30%. Its phonons' widths are on average 4.1% of their frequencies. The fitted force constants give no imaginary phonon.", "The solution itself came to 1.66 W/(m K), as a mean over directions. That and the figures below may be far off, and count as no values. In our tests, crystals that were too anharmonic mostly came out at 0.4 to 0.9 times their measured conductivities, but CuI at 4 times. The force constants were fitted to the forces in 244 randomly displaced supercells, without the long-range forces of Born charges, which need a gap.", "By direction, the solution came to 1.16 W/(m K) along a, 2.81 along b and 1.04 along c, and its principal values are 0.98, 1.19 and 2.81. The lowest lies 22° from the normal to a and b.", "The heat capacity is 1.77 MJ/(m³ K). In displacements as large as classical thermal motion's, the cubic forces are 30% of the harmonic ones. The strongest bonds set that figure, which says little of a loosely held atom. Over all the modes, most of which carry little heat, the phonons' widths are on average 4.1% of their frequencies. Four-phonon collisions make 11% of the scattering of those that carry the heat.", "Half of the heat is carried by phonons below 56 cm⁻¹, and nine tenths below 150, in a spectrum that reaches 259. Half is carried by free paths of over 7.7 nm, in modes that hold 1.6% of the heat capacity. Half is carried by phonons that are faster than 2.2 km/s, and half by those that live longer than 3.3 ps. These medians follow whichever modes still carry the heat, so more scattering can raise them. Those figures are of the mean over directions. In the worst one, half of the heat is carried by modes that hold 0.38% of the heat capacity, and the carriers' velocities have a median component that way of 1.4 km/s, and their lifetimes a median of 5.6 ps. In the best, those are 2.1%, 1.8 km/s and 2.4 ps.", "By frequency, in steps of 20 cm⁻¹ from zero, the shares of the heat are 10, 26, 17, 14, 13, 7, 2, 2, 3 and 3%, with 3% above 200. By branch, counted from the lowest at each wavevector, the first 6 carry 20, 20, 28, 7, 7 and 4%, and the other 12 together 14%.", "These are the 8 modes with the largest shares of the heat on this mesh of 1,785 wavevectors, each with its number of equivalent wavevectors, its frequency, speed and lifetime, and their joint share: branch 3 at q = (0, 1/17, 0), ×2, 27 cm⁻¹, 5.1 km/s, 34 ps, 3.6%; branch 3 at q = (1/15, 0, 0), ×2, 21 cm⁻¹, 4.2 km/s, 34 ps, 2.3%; branch 3 at q = (0, 0, 1/7), ×2, 23 cm⁻¹, 3.9 km/s, 32 ps, 2.2%; branch 3 at q = (0, 1/17, 1/7), ×4, 37 cm⁻¹, 4.6 km/s, 12 ps, 1.8%; branch 3 at q = (1/15, 1/17, 0), ×4, 36 cm⁻¹, 4.8 km/s, 10 ps, 1.7%; branch 1 at q = (1/15, 0, −1/7), ×2, 17 cm⁻¹, 2.3 km/s, 72 ps, 1.5%; branch 1 at q = (0, 1/17, 1/7), ×4, 19 cm⁻¹, 2.4 km/s, 34 ps, 1.5%; branch 3 at q = (1/15, 1/17, −1/7), ×4, 42 cm⁻¹, 4.6 km/s, 8.6 ps, 1.2%. The modes nearest Γ also stand for the longer waves that the mesh misses, so their shares, and those of the lowest frequencies, depend on the mesh.", "It would be 12% higher without four-phonon scattering, the same with one isotope of each element, and 1% lower by relaxation times, which treat every collision as resisting the flow. Tunnelling between modes gives 9% of it, or 0.15 W/(m K), which is left out of the shares of the heat above. Our own correction for the longest sound waves, which phono3py's mesh samples poorly, gives 10% of the conductivity. In grains of 100 nm, whose walls scatter every phonon, it is 1.37 W/(m K), or 83% as much. That includes 0.15 W/(m K) of tunnelling, which was calculated again with the walls' scattering added to the modes' widths. Of the heat in those grains, tunnelling aside, half is carried below 67 cm⁻¹ and nine tenths below 162, and the lowest three branches carry 62%. With tunnelling, the conductivity within such a grain is 0.94 W/(m K) along a, 2.40 along b and 0.79 along c. Tunnelling isn't calculated again for the mean values without four-phonon scattering and with one isotope of each element, but is held at 0.15 W/(m K).", "By the fitted force constants, the lowest optical mode at Γ is 74 cm⁻¹, moving the atoms mostly along b, with 95% of its kinetic energy on As (59% on As2 and 37% on As1); and the lowest mode of the waves that double the cell, at q = (0, 0, 1/2), is 38 cm⁻¹, moving the atoms mostly along a, with 81% of its kinetic energy on As (65% on As2 and 16% on As1) and 19% on Ca. Under 40 cm⁻¹ the fit can be off by tens of cm⁻¹, and can hide a weak instability. A mode can be low because its atoms are heavy, so these shares needn't show which atom is held most loosely.", "At 600 K its phonons are strongly damped. Heat then also shifts their frequencies, which is left out, and can change the value by a third or more.", "A separate calculation of its harmonic spectrum, by frozen waves, found no imaginary mode at its own wavevectors.", "The remaining notes are on the crystal's structure and ground state.", "Learned potentials relaxed some other structures of this formula and put them higher, and DFT didn't calculate them, so one may still be lower.", "The ground state's bands, in r²SCAN, touch or overlap only slightly, and that functional can close a real gap."]}, "run_times": {"this_property": ["Drawing of randomly displaced supercells: 2 s on 4 vCPUs (AMD EPYC).", "r²SCAN single point, 248 runs: from 5 s (18 atoms, 45 k-points) to 43 s (30 atoms, 4×4×4 k-mesh) on 16 vCPUs (AMD EPYC), summing to 68 min.", "phono3py and FourPhonon, phonon Boltzmann transport with three-phonon scattering and randomly sampled four-phonon processes, after a fit of force constants to given forces (6 atoms, 1,785 three-phonon q-points): 4.3 min on 16 vCPUs (Intel Xeon).", "Together these used 19 vCPU-hours."]}}